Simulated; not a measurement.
{"formula": "Cu2CdGeSe4", "space_group": "Pmn2_1", "property": "point defect", "of": {"defect": "Cu vacancy"}, "method": {"name": "HSE06 supercell at one k-point, with the atoms held where r²SCAN left them after a search in PBEsol, and corrected for its size", "program": "VASP 6.6.1, with our DFT code for the band gap and the permittivities, and pydefect 0.10.1 for the correction"}, "notes": ["A shallow level's depth isn't the hybrid's own, since the model takes its mass and permittivity from the study in r²SCAN.", "The remaining notes are on the crystal's structure and ground state.", "r²SCAN puts Cu's and Ag's filled d levels too high, so such a compound's gap is typically 0.6 to 1.1 eV too narrow, and can close."], "caution": "Some of these results are doubtful; see the notes after them.", "values": {"host_band_gap_eV": 0.94, "stable_charges": [0, -1], "transition_levels": [{"charges": "0/-1", "above_valence_band_eV": 0.05, "below_conduction_band_eV": 0.89, "kind": "shallow acceptor"}]}, "structure": {"cell": {"a": 8.102, "b": 6.891, "c": 6.62}, "sites": [["Cu", "4b", 0.2486, 0.1723, 0], ["Cd", "2a", 0, 0.3446, 0.4961], ["Ge", "2a", 0, 0.6745, 0.995], ["Se", "2a", 0, 0.3389, 0.8984], ["Se", "2a", 0, 0.7048, 0.3575], ["Se", "4b", 0.2336, 0.8463, 0.8627]], "relaxed_in": "r²SCAN", "starting_structure": "a calculated one from the Open Quantum Materials Database"}, "ground_state": {"method": "r²SCAN", "program": "our DFT code", "energy_above_hull_meV_per_atom": 6, "magnetic_order": "none"}, "notes_on_the_results": {"notes": ["Charges from +1 to −1 were calculated, in a supercell of 48 atoms whose images lie 9.6 Å apart. There, at one mean-value k-point, away from Γ, VASP relaxed six defect structures with PBEsol, and then, with r²SCAN, the best at each charge that the defect held. A relaxation stops, often at its first step in the second functional, once it is predicted to gain under 4 meV more in the first or 8 meV in the second, and that gain is counted. One that runs out of steps may have up to 50 meV left. The size correction (after Kumagai and Oba) uses a static permittivity of 12.0 to 12.6 by axis, from our DFT code's perturbation theory with r²SCAN. That functional gives this crystal a direct gap of only 0.21 eV, so the permittivity is a rough one, from a coarse k-mesh that avoids the points of high symmetry.", "VASP then ran HSE06 on two of the defect's structures and on the perfect cell, with the atoms held. Those are the states that were stable in r²SCAN or might become so, and the hybrid hasn't tested any other charge. The valence-band top is the perfect cell's highest level, moved by r²SCAN's step from its k-point to the true top, and the gap of 0.9 eV is HSE06's by our DFT code.", "As the Fermi level rises through the gap, the defect's charge goes from 0 to −1. (0/−1) is shallow: no deeper state of its hole was found, and a hydrogen-like model with a calculated band mass of 0.56 free-electron masses binds it by roughly 0.05 eV. No positive state was found to be stable in the gap.", "Counting from the valence-band top, the study from r²SCAN's energies, in the same gap, has (0/−1) shallow, about 0.05 eV from the valence-band top by a hydrogen-like model.", "At a charge of −1, its 4 nearest Se (at first 2.40 to 2.43 Å away) move about 0.1 Å inwards.", "In HSE06 some of the charge is in a band at a charge of 0, so that state is left out.", "These further numbers aren't settled. A state at a charge of 0 isn't counted, since some of the charge is in a band. If it is counted, then by HSE06's own states, at 0 and −1, (0/−1) lies 0.01 eV above the valence-band top. The energy of so spread a hole depends on the cell. At its one k-point, the perfect crystal's highest filled level lies 0.21 eV below the valence-band top, and the hole gains up to 0.12 eV by exchange with itself.", "Another form of this crystal is 3 meV per atom lower, so this one may be unstable to a distortion that this supercell can't hold."], "on_the_method": {"known_error": "This sort of defect wasn't checked systematically, but donors' levels deeper than 0.1 eV were 0.3 eV from measured ones on average, and anion vacancies' 0.5 eV."}}, "run_times": {"this_property": ["Our DFT code, r²SCAN single point (16 atoms, 36 k-points): 26 s on 4 vCPUs (AMD EPYC).", "Our DFT code, HSE06 single point, 2 runs (16 atoms, 54 k-points): 4.3 to 4.7 min each on 16 vCPUs (AMD EPYC).", "Our DFT code, HSE06 single point with band energies (16 atoms, 54 k-points, bands at 4 k-points): 7.3 min on 16 vCPUs (AMD EPYC).", "Our DFT code, r²SCAN single point with band energies (16 atoms, 54 k-points, bands at 4 k-points): 33 s on 4 vCPUs (AMD EPYC).", "Our DFT code, r²SCAN DFPT permittivity and Born charges with their ground state (16 atoms, 36 k-points): 11 min on 16 vCPUs (AMD EPYC).", "Our DFT code, r²SCAN DFPT Γ-point phonons with their ground state (16 atoms, 36 k-points): 98 min on 16 vCPUs (AMD EPYC).", "pydefect, finite-size charge corrections, 6 runs: 2 to 3 s each on 4 vCPUs (AMD EPYC), summing to 15 s.", "Its runs, timed or not, include those on the perfect crystal, and the semilocal search for the defect's structures."]}}